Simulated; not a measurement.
{"formula": "SrSiO3", "space_group": "P-1", "property": "point defect", "of": {"defect": "O vacancy", "site": ["O", "2i", 0.4254, 0.3718, 0.4004]}, "method": {"name": "HSE06 supercell at one k-point, with the atoms held where r²SCAN left them after a search in PBEsol, and corrected for its size", "program": "VASP 6.6.1, with our DFT code for the band gap and the permittivities, and pydefect 0.10.1 for the correction", "known_error": "Seven anion vacancies' levels were 0.5 eV from measured ones on average."}, "notes": ["The remaining notes are on the crystal's structure and ground state.", "A real form can lie above another if it is made at high pressure or temperature. DFT can also misrank two forms, as r²SCAN puts rutile above anatase, and hcp Co above bcc.", "The gap in r²SCAN is typically 20 to 30% too narrow, by our tests."], "caution": "Some of these results are doubtful; see the notes after them.", "structure": {"cell": {"a": 6.944, "b": 6.957, "c": 9.705, "alpha": 69.54, "beta": 83.24, "gamma": 75.49}, "sites": [["Sr", "2i", 0.0789, 0.4124, 0.3373], ["Sr", "2i", 0.2402, 0.251, 0.9976], ["Sr", "2i", 0.4127, 0.7704, 0.349], ["Si", "2i", 0.0445, 0.0179, 0.7044], ["Si", "2i", 0.2691, 0.7698, 0.9786], ["Si", "2i", 0.3849, 0.6636, 0.7071], ["O", "2i", 0.0318, 0.7413, 0.3943], ["O", "2i", 0.1335, 0.6034, 0.0554], ["O", "2i", 0.1363, 0.1009, 0.2611], ["O", "2i", 0.1373, 0.9937, 0.862], ["O", "2i", 0.2342, 0.8939, 0.622], ["O", "2i", 0.2731, 0.4756, 0.7377], ["O", "2i", 0.3822, 0.8371, 0.0824], ["O", "2i", 0.4254, 0.3718, 0.4004], ["O", "2i", 0.4403, 0.6866, 0.8612]], "relaxed_in": "r²SCAN", "starting_structure": "a calculated one from the Materials Project"}, "values": {"host_band_gap_eV": 6.19, "stable_charges": [2, 0], "further_charges_may_be_stable": true, "transition_levels": [{"charges": "+2/0", "above_valence_band_eV": 3.07, "below_conduction_band_eV": 3.12}]}, "ground_state": {"method": "r²SCAN", "program": "our DFT code", "energy_above_hull_meV_per_atom": 16, "magnetic_order": "none"}, "notes_on_the_results": {"notes": ["Charges from +2 to 0 were calculated, in a supercell of 90 atoms whose images lie 11.0 Å apart. There, at one mean-value k-point, away from Γ, VASP relaxed eight defect structures with PBEsol, and then, with r²SCAN, the best at each charge that the defect held. A relaxation stops, often at its first step in the second functional, once it is predicted to gain under 4 meV more in the first or 8 meV in the second, and that gain is counted. One that runs out of steps may have up to 50 meV left. The size correction (after Kumagai and Oba) uses a static permittivity of 7.7 to 8.3 by axis. Of three sites it is on the one that is lowest at a charge of +2, by 1.08 and 1.25 eV in PBEsol. Its other charges were started only there, and on another site its levels may differ. Of the nine sites that O has, only three were calculated.", "VASP then ran HSE06 on three of the defect's structures and on the perfect cell, with the atoms held. Those are the states that were stable in r²SCAN or might become so, and the hybrid hasn't tested any other charge. The valence-band top is the perfect cell's highest level, moved by r²SCAN's step from its k-point to the true top, and the gap of 6.2 eV is HSE06's by our DFT code.", "As the Fermi level rises through the gap, the defect's charge goes from +2 to 0. (+2/0) lies 3.07 eV above the valence-band top and 3.12 eV below the conduction-band bottom. It takes more than one electron at once (negative U), and there the charge +1 lies 0.42 eV higher. No negative state was found to be stable in the gap.", "Counting from the valence-band top, the study from r²SCAN's energies, in the same gap, has (+2/0) at 2.98 eV.", "At a charge of +2, one O atom nearby moves 2.2 Å, into the empty site (so that the vacancy is then on that atom's site), and then has 1 Si at 1.57 Å, while 2 other O atoms move 1.4 to 1.9 Å. At a charge of 0, its nearest Si (at first 1.61 Å away) moves about 0.15 Å inwards.", "No run was made at a negative charge, since the search stops where PBEsol shows no level of the defect's own for more electrons, so such a state isn't ruled out.", "At a charge of +2 the vacancy has moved from the site that is named to a neighbouring one, which may be of another kind. Only the nearest neighbours are listed, so longer bonds may be left out.", "HSE06 often makes so wide a gap too narrow, by a few tenths of an eV or, in the widest, by over 2 eV, so levels may lie further from one edge or both than is given, and one just inside the true gap may be missed.", "The remaining notes are on the crystal's structure and ground state.", "The crystal lies 16 meV per atom above another structure of this formula, a measured one (COD 2006166) in space group C2/c."]}, "run_times": {"this_property": ["Our DFT code, r²SCAN single point (30 atoms, 24 k-points): 8 s on 16 vCPUs (AMD EPYC).", "Our DFT code, HSE06 single point with band energies (30 atoms, 18 k-points, bands at 3 k-points): 2.3 min on 16 vCPUs (AMD EPYC).", "Our DFT code, r²SCAN single point with band energies (30 atoms, 60 k-points, bands at 4 k-points): 12 s on 16 vCPUs (AMD EPYC).", "Our DFT code, r²SCAN DFPT Γ-point phonons, permittivity and Born charges with their ground state (30 atoms, 24 k-points, further k-points of its own for the field's response): 94 s on 16 vCPUs (AMD EPYC).", "pydefect, finite-size charge corrections, 10 runs: 2 to 3 s each on 4 vCPUs, summing to 24 s.", "Its runs, timed or not, include those on the perfect crystal, and the semilocal search for the defect's structures."]}}